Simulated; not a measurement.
{"formula": "NaZr4S8", "space_group": "R-3m", "property": "relaxed structure and formation energy", "method": {"name": "r²SCAN+rVV10", "program": "dft"}, "notes": ["A learned potential took the relaxation's first steps, and DFT finished it. No distortion of lower symmetry was looked for, except any that an order of spins or orbitals brings, so the crystal may be unstable against one.", "The hull is built from a list of measured and predicted phases of these elements, in the same method. Most of those were relaxed by a learned potential and then loosely by DFT, which in a few left the potential's cell as it was.", "In our tests the cohesive energies of 22 transition metals missed by 0.4 eV per atom on average, and a compound carries its elements' errors in proportion.", "The states at the Fermi level are averaged over about 0.1 eV.", "A label such as Zr1 counts that element's sites, in the structure's order.", "The formation energy is relative to bcc Na, ω-Zr (lower in r²SCAN+rVV10 than its usual form) and orthorhombic S₈.", "Our list of phases has no other structure of this formula, so none was compared."], "values": {"formation_energy_eV_per_atom": -1.799, "energy_above_hull_meV_per_atom": 1, "cohesive_energy_eV_per_atom": 5.62, "band_gap_eV": 0.0, "states_at_fermi_level_per_eV_per_atom": 0.36, "unenhanced_sommerfeld_coefficient_mJ_per_K2_per_mol_of_atoms": 0.86, "density_g_per_cm3": 3.51, "volume_Å3_per_atom": 23.43, "magnetic_order": "none", "dimensions_of_bonding": 3, "is_polar": false, "nearest_neighbours_Å": {"Zr–S": 2.57, "Na–S": 2.79}, "neighbours": {"Na": "6 S at 2.79 Å [NaS₆ octahedron, angles 83 to 97°]", "Zr1": "6 S at 2.57 Å [ZrS₆ octahedron]", "Zr2": "6 S (2 at 2.57 and 4 at 2.58 Å) [ZrS₆ octahedron]", "S1": "3 Zr at 2.57 Å", "S2": "3 Zr (1 at 2.57 and 2 at 2.58 Å) and 1 Na at 2.79 Å"}, "shortest_distances_of_other_pairs_Å": {"Zr–Zr": 3.66, "Na–Zr": 3.91}, "lowest_mixture_of_other_formulas": [{"formula": "NaZr2S4", "space_group": "P2/m", "share_of_atoms": 0.538, "formation_energy_eV_per_atom": -1.802, "structure_is_by_analogy": true}, {"formula": "ZrS2", "space_group": "P-3m1", "share_of_atoms": 0.462, "formation_energy_eV_per_atom": -1.796, "structure_is_from": "the Materials Project"}], "energy_above_that_mixture_meV_per_atom": 1}, "structure": {"cell": {"a": 7.312, "c": 19.74}, "sites": [["Na", "3a", 0, 0, 0], ["Zr", "3b", 0, 0, 0.5], ["Zr", "9d", 0.5, 0, 0.5], ["S", "6c", 0, 0, 0.2408], ["S", "18h", 0.1655, 0.8345, 0.575]], "relaxed_in": "r²SCAN+rVV10", "before_relaxation": {"source": "a calculated one from the Alexandria database", "space_group": "R-3m", "cell": {"a": 7.323, "c": 21.201}, "sites": [["Na", "3a", 0, 0, 0], ["Zr", "3b", 0, 0, 0.5], ["Zr", "9d", 0.5, 0, 0.5], ["S", "6c", 0, 0, 0.2365], ["S", "18h", 0.1661, 0.8339, 0.5709]]}}, "notes_on_the_results": {"notes": ["Through its 6 S, Na shares edges with 6 Zr, and corners with 6 Zr. Through its 6 S, Zr1 shares edges with 6 Zr, and corners with 6 Na. Through its 6 S, Zr2 shares edges with 2 Na and 6 Zr.", "No lower state came from starting with parallel spins.", "Its Fermi level lies about 0.4 eV above a gap of about 1.2 eV, with 1 electron between them for every 13 atoms."], "on_the_method": {"known_error": "On compounds with a large volume per atom in our tests, it missed measured formation enthalpies by 0.06 eV per atom and volumes by 1.7% on average. Its competing phases and elements may have used any of our builds. Put on one zero, their energies agreed within 0.13 meV per atom in nine of ten, but about one magnetic run in fifty ended in another state."}}, "run_times": {"relaxation_and_ground_state": ["The learned potential PET-MAD, first guess at the structure, which DFT may not use (13 atoms): 14 s on 4 vCPUs (AMD EPYC).", "r²SCAN+rVV10 single point, 2 runs (13 atoms): 10 s (5×5×5 k-mesh, light settings) and 13 s (3×3×3 k-mesh, spin-polarised) on 4 vCPUs (Intel Xeon).", "r²SCAN+rVV10 single point, 3 runs (13 atoms): from 5 s (7×7×7 k-mesh) to 7 s (5×5×5 k-mesh, spin-polarised, light settings) on 16 vCPUs (Intel Xeon), summing to 18 s.", "r²SCAN+rVV10 relaxation (13 atoms, 5×5×5 k-mesh, 6 steps): 12 s on 16 vCPUs (Intel Xeon).", "r²SCAN+rVV10 single point with band energies (13 atoms, 196 k-points, bands at 101 k-points): 12 s on 16 vCPUs (Intel Xeon).", "Together these used 14 vCPU-minutes."]}}